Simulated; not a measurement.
{"fragment": "H", "formula": "H", "covered_by": "Cl*, 12 in the cell, or 9.6 a nm²", "face": "tetragonal WSi₂(112)", "about": "Part of a network of reactions for the thermal atomic layer deposition of WSi2 on itself. The slab was cut from the crystal at rev-vdW-DF2's lattice (a = 3.226, c = 7.858 Å), and is 8.4 Å thick, with its lowest 57% of atoms held and Si outermost. In rev-vdW-DF2 it had the lowest surface energy of 19 endings of 9 low-index faces that aren't polar, each in its smallest cell, at chemical potentials midway between those of the film's equilibria with its two neighbouring solids. In rev-vdW-DF2's tests of this slab with Cl, CO and an adatom, a finer k-mesh than the energies' moved an energy of adsorption by up to 0.005 eV (0.3%), a wider cell (where the site was the same) by 0.04 eV (2.4%), and more held layers by 0.09 eV (5.5%), where the percentages are of those energies' mean size. Its outer atoms shift off their symmetric places, in patterns that lie within 0.02 eV a cell of one another. The film is taken to be this form of the crystal, though it may grow in another, or be amorphous.", "method": "Plane-wave PAW DFT in our DFT code. rev-vdW-DF2 made the structures and vibrations, from starts that learned potentials proposed, and r²SCAN+rVV10, optB88-vdW and RPBE are single points on those structures. optB88-vdW is close kin to rev-vdW-DF2, so their agreement shows little. RPBE has no dispersion, so it binds large fragments too weakly, to the slab and to each other. A star marks what is adsorbed. Energies are electronic, with no zero-point energy unless they say so. PET-MAD ran with D3 dispersion. The slab is W24Si60, with its lowest 48 atoms held, in a cell of 1.24 nm² by 25 Å, with a dipole correction. Its k-mesh is 2×2 shifted for structures and 3×3 for energies, which are extrapolated from a Gaussian smearing of 0.2 eV. Each energy had a search for lower electronic states. rev-vdW-DF2's also tested for a magnet, and the other methods have spin only where it found one. In a bond or a structure the slab's atoms are marked (s) and the layer's (l), and z is from the slab's highest atom under the layer alone. Atoms count as bonded within 1.22 times the sum of their covalent radii plus 0.1 Å, and hollows of different stacking aren't told apart. Wavenumbers are with the slab held still, so by the reduced mass the stretch of a bond to one of its atoms is too low, by up to about half where that atom is much the lighter. The layer is held still too, so the stretch of a heavy atom's bond to one of its light atoms can be several times too low. The layer's copies are spectators, and whatever the equation names is added to them. Every structure has that same count, which stay whole on the slab but are arranged anew, and its energy is taken against the layer alone, as its own search arranged it, which needn't be the lowest way. What is added can squeeze the spectators into the rest of a small cell, which can cost more than on a wide face at this coverage. Only a metal atom that is added, bare or in a complex, may bond to spectators, and not if one of its ligands is their like. Any other bond to one counts as another species, and so as another step. Whether such a layer would form, or last at a process's temperature, isn't tested here.", "the_layer_alone_in_rev-vdW-DF2": {"copies_by_their_bonds": {"Cl to 1 Si": 9, "Cl to 1 Si and 1 W": 3}, "it_rebuilds_the_face": "It moves atoms of the slab by up to about 1.8 Å."}, "known_errors": ["Against 9 binding energies of H, O and small molecules on Ru, Rh and Ir, derived from measurements, the mean absolute error was 0.33 eV (29% of the mean size) in rev-vdW-DF2, 0.49 (43%) in r²SCAN+rVV10, 0.33 (29%) in optB88-vdW and 0.29 (25%) in RPBE. In rev-vdW-DF2, all of them were too strong. RPBE's error is mostly that of NH₃ and two alkanes, which it binds too weakly or not at all. In rev-vdW-DF2, 7 differences between them of over 0.2 eV (0.61 on average) were 25% off, and 100% had the right sign. So rev-vdW-DF2 missed our pass mark (0.2 eV and 25%, with differences under 50% off and 85% right in sign). Trends between faces are barely tested. No measured case had a halogen, a precursor or a large ligand, or was on Mo or a compound.", "That check is of clean faces. Among spectators only two values were checked, water's binding among O on Ru and CO's barrier to burning among O on Rh (with 0.44 of a layer, against the measured 0.5), and the mean absolute error was 0.18 eV (20% of the mean size) in rev-vdW-DF2, 0.33 (37%) in r²SCAN+rVV10, 0.18 (21%) in optB88-vdW and 0.27 (30%) in RPBE. These are too few for a pass.", "A lower arrangement may exist. A fragment that is no step's reactant has seldom had such a start.", "Of 161 random states and tops on covered faces, a search twice as long from another seed found one lower by over 0.1 eV for 29 (18%), by 1.12 eV at most, and only a higher one for 25. It found one for 1 of the 2 that had none.", "In 14 random cases with no spin in the narrower cells, VASP's r²SCAN+rVV10 gave the saddles' heights over their two ends within 0.008 eV of this program's on average (1.0% of their mean size), and 0.04 eV at worst."], "search": "The learned potential PET-MAD relaxed 124 starts, and then 64 changes to the lowest. Some were set aside, as a spectator rose out of contact with the slab (12 starts); one of the slab's atoms left its site (2 starts); it bonded to a spectator (1 start). Another learned potential relaxed the lowest again. DFT relaxed 4 of the proposed structures.", "reaction": "0.5 H2(g) → H*", "its_energy_eV": {"covered": {"rev-vdW-DF2": -0.11, "r²SCAN+rVV10": -0.2, "optB88-vdW": -0.08, "RPBE": 0.04, "range": "0.24 eV, 223% of their mean size (0.12 eV without RPBE)", "signs": "differ, but only by RPBE's"}, "clean": {"rev-vdW-DF2": -0.57, "r²SCAN+rVV10": -0.68, "optB88-vdW": -0.58, "RPBE": -0.52}}, "rise_from_the_clean_face_eV": {"rev-vdW-DF2": 0.47, "r²SCAN+rVV10": 0.49, "optB88-vdW": 0.5, "RPBE": 0.56, "range": "0.09 eV, 18% of their mean size (0.03 eV without RPBE)", "signs": "agree"}, "in_rev-vdW-DF2": {"bonded": "H to 2 Si", "bonded_on_the_clean_face": "H to 1 Si", "bonds_to_the_slab_Å": {"H1–Si(s)": [1.56, 1.89]}, "bader_charge_e": -0.64, "work_function_eV": {"the_layer_alone": 5.76, "with_it": 5.8}, "wavenumbers_cm-1": "681 780 1757", "to_the_nearest_spectators_Å": ["H1–Cl(l) 2.84", "H1–Cl(l) 2.86", "H1–Cl(l) 2.88"], "structure_Å": "H1 0.00 0.00 -1.18; Si(s) 0.61 0.73 -2.81; Si(s) -1.12 -0.98 -1.64; Cl(l) 1.15 1.61 0.86; Cl(l) 2.35 -1.19 -0.06; Cl(l) -0.68 -1.38 1.25"}, "notes_on_the_results": {"doubts": ["H*, with the layer, moves an atom of the slab by about 1.71 Å, so it doesn't simply lie on the face as that was cut."]}, "run_times": ["a search for a fragment's layers with the learned potential PET-MAD (102 atoms): 2,910 s on 16 vCPUs (AMD EPYC).", "anneals by molecular dynamics, and relaxations with a learned potential, and not DFT (96 atoms): 105 s on one shared H100.", "relaxations with a learned potential, and not DFT, 2 runs (96 to 97 atoms): 2 s each on one shared H100.", "rev-vdW-DF2 relaxation of a slab in our DFT code, 9 runs (96 to 97 atoms): 70 to 283 s each on 16 vCPUs (AMD EPYC, Intel Xeon).", "rev-vdW-DF2 single point on a slab in our DFT code, with a search for lower electronic states, 5 runs (96 to 97 atoms): 28 to 742 s each on 16 vCPUs (AMD EPYC, Intel Xeon).", "a search for a fragment's poses with the learned potential PET-MAD (85 atoms): 98 s on 16 vCPUs (AMD EPYC).", "a search for a fragment's poses among spectators with the learned potential PET-MAD (97 atoms): 609 s on 16 vCPUs (Intel Xeon).", "r²SCAN+rVV10 single point on a slab in our DFT code, with a search for lower electronic states, 3 runs (96 to 97 atoms): 113 to 137 s each on 16 vCPUs (AMD EPYC).", "optB88-vdW single point on a slab in our DFT code, with a search for lower electronic states, 3 runs (96 to 97 atoms): 40 to 85 s each on 16 vCPUs (AMD EPYC, Intel Xeon).", "RPBE single point on a slab in our DFT code, with a search for lower electronic states, 3 runs (96 to 97 atoms): 38 to 98 s each on 16 vCPUs (AMD EPYC, Intel Xeon).", "rev-vdW-DF2 force constants of an adsorbate by finite differences in our DFT code (97 atoms): 83 s on 16 vCPUs (AMD EPYC)."]}